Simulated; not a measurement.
{"formula": "YInF6", "space_group": "Fm-3m", "property": "point defect", "of": {"defect": "Eu on Y's site"}, "method": {"name": "r²SCAN supercell at one k-point, searched from several starting structures in PBEsol, corrected for its size, and set against HSE06's band edges", "program": "VASP 6.6.1, with our DFT code for the band edges and the permittivity, and pydefect 0.10.1 for the correction", "known_error": "Levels of a 4f shell weren't checked against measurement, but in r²SCAN Eu's lay 1.1 and 2.9 eV nearer the valence band, in two crystals, than an empirical model of spectra puts them; formation energies were 0.5 eV off for Schottky and Frenkel pairs, nearly all in halides, and a like calculation of neutral oxygen vacancies was 0.8 eV off."}, "notes": ["Each charge's spin was set by Hund's rule. An electron that might trap itself beside it wasn't sought. Only the nearest neighbours are listed, so longer bonds may be left out.", "The remaining notes are on the crystal's structure and ground state.", "The gap of a halide in r²SCAN is typically 25 to 35% too narrow, by our tests."], "caution": "Some of these results are doubtful; see the notes after them.", "values": {"stable_charges": null, "transition_levels": null, "formation_energy_with_fermi_level_at_valence_band_top_eV": null, "formation_energy_with_fermi_level_in_mid_gap_eV": null}, "structure": {"cell": {"a": 8.488}, "sites": [["Y", "4a", 0, 0, 0], ["In", "4b", 0.5, 0.5, 0.5], ["F", "24e", 0.2558, 0, 0]], "relaxed_in": "r²SCAN", "starting_structure": "a calculated one from the Alexandria database"}, "ground_state": {"method": "r²SCAN", "program": "our DFT code", "energy_above_hull_meV_per_atom": 53, "magnetic_order": "none"}, "notes_on_the_results": {"notes": ["Charges from +2 to −2 were calculated, in a supercell of 48 atoms whose images lie 10.4 Å apart. There, at one mean-value k-point, away from Γ, VASP relaxed 16 defect structures with PBEsol, and then, with r²SCAN, the best at each charge that the defect held. A relaxation stops, often at its first step in the second functional, once it is predicted to gain under 4 meV more in the first or 8 meV in the second, and that gain is counted. One that runs out of steps may have up to 50 meV left. The size correction (after Kumagai and Oba) uses a static permittivity of 5.5.", "The band edges are HSE06's, by our DFT code, 8.3 eV apart. Aligned by the mean electrostatic potential, HSE06's valence-band top lies 1.10 eV below r²SCAN's, and its conduction-band bottom 0.31 eV above r²SCAN's, whose gap is 6.89 eV with the supercell's settings. Unless it is said below, a deep level stays put while those edges move, so its depth changes by that edge's shift.", "The defect's levels aren't settled, since at a charge of −2 the whole cell rearranged. Started from the same rearrangement, the perfect supercell gains nothing that matters in PBEsol, so the rearrangement is the defect's own, and reaches too far for this cell.", "The study goes on without counting those runs of the defect, so none of the numbers below is settled. As the Fermi level rises through the gap, the defect's charge goes from +1 to 0, then −1. (+1/0) lies 1.43 eV above the valence-band top and 6.86 eV below the conduction-band bottom. (0/−1) lies 6.84 eV above the valence-band top and 1.45 eV below the conduction-band bottom.", "At a charge of 0, with six unpaired electrons and 99% of the atoms' spin on one Eu, it has 6 F at 2.21 Å, where Y had 6 F at 2.17 Å. At a charge of −1, with seven unpaired electrons and 97% of the atoms' spin on one Eu, it has 6 F at 2.29 Å, where Y had 6 F at 2.17 Å. At a charge of +1, with five unpaired electrons and 89% of the atoms' spin on one Eu, it has 6 F at 2.14 to 2.17 Å, where Y had 6 F at 2.17 Å.", "Formation energy, not settled: 0.11 eV with the Fermi level in mid-gap (−1.32 eV at the valence-band top and −1.35 eV at the conduction-band bottom), under the conditions of growth that favour the defect most, with chemical potentials, counted from the elements at 0 K, of −8.70 eV for Eu and −10.68 eV for Y, in equilibrium with solid YF₃ from the Materials Project and solid EuF₃ from the Materials Project. Where the energy is below zero, the defect would form until it had moved the Fermi level. These energies put the crystal 53 meV per atom above its competing phases of other formulas, so it is taken as level with them, which narrows the chemical potentials' range or fixes them.", "At a charge of −1 the defect can capture a hole from the valence-band top, which frees 6.84 eV. Its luminescence isn't settled, since its levels aren't, so these numbers are only for information. The atoms then move, by 1.8 amu^½ Å in mass-weighted distance, and give 1.06 eV to phonons, so the emission peaks at 5.78 eV. Of that relaxation, 0.61 eV is the correction for the cell's size, mostly for the ions' polarisation beyond it. The motion and its forces are only those within the cell. By the forces that set off that motion, the phonons' mean energy is 63 meV, and so the Huang–Rhys factor is 17. That makes the band 0.61 eV wide at half its height in the cold, and 0.66 eV at 300 K. The two states' parabolas cross 7.9 eV up, which is the classical barrier to capture without light. Any error in HSE06's gap passes into these energies.", "At a charge of −1 and −2 at least one starting structure didn't settle, or rearranged the whole cell, and is left out. Where Eu has a partly filled d or f shell, its levels are less sure, since r²SCAN misplaces such a shell. Spin–orbit coupling is left out, though it is strong in the f shell of Eu.", "These further numbers aren't settled. Another state at a charge of −2 isn't counted, since the whole cell rearranged. If it is counted, then by r²SCAN's own states, at +1, 0, −1 and −2, the uncounted state at a charge of −2 misses being stable by 0.15 eV."]}, "run_times": {"this_property": ["Our DFT code, r²SCAN single point (8 atoms, 4×4×4 k-mesh): 7 s on 4 vCPUs (Intel Xeon).", "Our DFT code, HSE06 single point (8 atoms, 3×3×3 k-mesh): 4 s on 16 vCPUs (AMD EPYC).", "Our DFT code, r²SCAN single point with band energies (8 atoms, 5×5×5 k-mesh, bands at 4 k-points): 8 s on 4 vCPUs (Intel Xeon).", "Our DFT code, r²SCAN DFPT Γ-point phonons, permittivity and Born charges with their ground state (8 atoms, 4×4×4 k-mesh, further k-points of its own for the field's response): 26 s on 4 vCPUs (AMD EPYC).", "pydefect, finite-size charge corrections, 18 runs: 2 to 4 s each on 4 vCPUs, summing to 38 s.", "Its runs, timed or not, include those on the perfect crystal, and any on an element, but not those behind its hull of competing phases."]}}